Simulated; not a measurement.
{"series": "Loss of PMe3 from Hf(PMe3)Z4 as a neutral molecule, in the gas", "what_changes": "the ligand Z, which stays", "about": "These values are gathered from the members' own records, and the series may have further members that aren't given here. A pair of members is compared in the methods that have both. The methods disagree on it if two put it in opposite orders, each by more than any stated margin, and it's otherwise too close to tell if one is within that margin. Signs are counted likewise. A percentage is null where the mean size is within the margin. Agreement between methods doesn't show that they're right.", "quantities": [{"quantity": "the reaction's enthalpy at 298 K, in kJ/mol", "methods_and_checks": ["Single points, in Gaussian bases, on PBE0-D3(BJ) structures, with shared vibrational and spin–orbit terms. CCSD(T) is in a triple-zeta basis, with MP2's correction to quadruple zeta. A member may never have been made. The check that follows covers only the members that are marked as within it. On 25 measured binding enthalpies of neutral ligands (mostly CO on transition metals, and amines and ethers on group 13), ωB97M-V is off by a mean of 13 kJ/mol (12%), and misses the marks that were set beforehand."], "members": [{"member": "HfF4(PMe3) (Z = F)", "ωB97M-V": 85.1, "PBE0-D3(BJ)": 89.0, "r²SCAN-D4": 87.0, "ωB97M(2)": 88.1, "CCSD(T)": 83.3}, {"member": "HfCl4(PMe3) (Z = Cl)", "ωB97M-V": 98.9, "PBE0-D3(BJ)": 106.3, "r²SCAN-D4": 97.4, "ωB97M(2)": 101.3, "CCSD(T)": 96.8}, {"member": "Hf(NMe2)4(PMe3) (Z = NMe2, dimethylamido)", "ωB97M-V": 49.8, "PBE0-D3(BJ)": 53.5, "r²SCAN-D4": 47.9, "ωB97M(2)": 50.2}, {"member": "Hf(OMe)4(PMe3) (Z = OMe, methoxo)", "ωB97M-V": 47.2, "PBE0-D3(BJ)": 51.1, "r²SCAN-D4": 49.6, "ωB97M(2)": 49.3, "CCSD(T)": 45.1}], "agreement": {"margin": 4.0, "all methods": {"on_each_member's_sign": {"agree": 4, "disagree": 0}, "on_each_pair's_order": {"agree": 5, "disagree": 0, "too_close_to_tell": 1}}, "PBE0-D3(BJ) against ωB97M-V": {"on_each_member's_sign": {"agree": 4, "disagree": 0}, "on_each_pair's_order": {"agree": 5, "disagree": 0, "too_close_to_tell": 1}, "mean_difference": 4.72, "mean_absolute_difference_as_percent_of_the_mean_size": 6.7, "mean_absolute_difference_in_changes_between_members_as_percent_of_their_mean_size": 5.8}, "r²SCAN-D4 against ωB97M-V": {"on_each_member's_sign": {"agree": 4, "disagree": 0}, "on_each_pair's_order": {"agree": 5, "disagree": 0, "too_close_to_tell": 1}, "mean_difference": 0.225, "mean_absolute_difference_as_percent_of_the_mean_size": 2.7, "mean_absolute_difference_in_changes_between_members_as_percent_of_their_mean_size": 8.6}, "ωB97M(2) against ωB97M-V": {"on_each_member's_sign": {"agree": 4, "disagree": 0}, "on_each_pair's_order": {"agree": 5, "disagree": 0, "too_close_to_tell": 1}, "mean_difference": 1.97, "mean_absolute_difference_as_percent_of_the_mean_size": 2.8, "mean_absolute_difference_in_changes_between_members_as_percent_of_their_mean_size": 4.3}, "CCSD(T) against ωB97M-V": {"on_each_member's_sign": {"agree": 3, "disagree": 0}, "on_each_pair's_order": {"agree": 3, "disagree": 0}, "mean_difference": -2.0, "mean_absolute_difference_as_percent_of_the_mean_size": 2.6, "mean_absolute_difference_in_changes_between_members_as_percent_of_their_mean_size": 0.6}}}, {"quantity": "the length of the bond that breaks, in Å", "methods_and_checks": ["Relaxed in PBE0-D3(BJ), in the DFT code. On 33 measured gas-phase bond lengths, PBE0-D3(BJ) is off by a mean of 0.009 Å (0.5%), and passes the marks that were set beforehand."], "members": [{"member": "HfF4(PMe3) (Z = F)", "PBE0-D3(BJ)": 2.837}, {"member": "HfCl4(PMe3) (Z = Cl)", "PBE0-D3(BJ)": 2.771}, {"member": "Hf(NMe2)4(PMe3) (Z = NMe2, dimethylamido)", "PBE0-D3(BJ)": 2.914}, {"member": "Hf(OMe)4(PMe3) (Z = OMe, methoxo)", "PBE0-D3(BJ)": 2.836}]}]}